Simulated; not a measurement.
{"formula": "CsAgF3", "space_group": "I4/mcm", "property": "dielectric response", "method": {"name": "PBEsol+U (U = 5 eV on Ag) perturbation theory, at 0 K, in its magnetic order", "program": "dft", "known_error": "In our tests of PBEsol on magnetic insulators, nearly all with a U, the electronic permittivity was typically 17% above the measured one (17 crystals, whose mean errors ran from 5 to 40%), and the static one typically 15% off, mostly too high, and at worst by about 43% (19, many measured at room temperature), but no tested crystal had a moment on a 4d or 5d metal."}, "notes": ["The indices and the reflectance, at normal incidence, hold well below the gap and above the vibrations, and the polarisability is by Clausius and Mossotti's relation. A single permittivity is a mean over directions, and the single index and the reflectance follow from the mean electronic permittivity. The principal indices are listed lowest first, and the birefringence is their spread.", "Tensors have x along a and y in the plane of a and b, and a Born tensor is that of the atom at its site's listed position, with a row for each direction of the field. An element's sites are numbered in the structure's order.", "The listed frequencies are harmonic, at Γ and transverse, with each degenerate set given once. Stability away from Γ wasn't calculated.", "The remaining notes are on the crystal's structure and ground state.", "r²SCAN can choose the wrong magnetic order, or give one to a crystal that really has none."], "caution": "Some of these results are doubtful; see the notes after them.", "structure": {"cell": {"a": 6.451, "c": 8.585}, "sites": [["Cs", "4a", 0, 0, 0.25], ["Ag", "4d", 0, 0.5, 0], ["F", "4b", 0, 0.5, 0.25], ["F", "8h", 0.2279, 0.7279, 0]], "relaxed_in": "r²SCAN", "starting_structure": "a measured one from the Crystallography Open Database"}, "values": {"static_permittivity": 9.93, "electronic_permittivity": 5.17, "ionic_permittivity": 4.76, "refractive_index": 2.27, "principal_refractive_indices": [1.972, 1.972, 2.78], "birefringence": 0.808, "reflectance_below_the_gap": 0.151, "electronic_polarisability_Å3_per_formula_unit": 12.4, "static_permittivity_tensor": [[8.75, 0, 0], [0, 8.75, 0], [0, 0, 12.3]], "electronic_permittivity_tensor": [[3.89, 0, 0], [0, 3.89, 0], [0, 0, 7.73]], "born_charges_e": [{"site": "Cs", "mean": 1.38, "tensor": [[1.38, 0, 0], [0, 1.38, 0], [0, 0, 1.36]]}, {"site": "Ag", "mean": 2.28, "tensor": [[2.05, 0.35, 0], [0.35, 2.05, 0], [0, 0, 2.75]]}, {"site": "F1", "mean": -1.27, "tensor": [[-0.69, 0, 0], [0, -0.69, 0], [0, 0, -2.43]]}, {"site": "F2", "mean": -1.19, "tensor": [[-1.37, -0.43, 0], [-0.43, -1.37, 0], [0, 0, -0.84]]}], "infrared_active_frequencies_cm-1": [71, 72, 116, 148, 168, 175, 424, 426], "permittivity_that_each_adds": [0.62, 1.43, 0.17, 0.6, 0.67, 0.53, 0.37, 0.37], "other_optical_frequencies_cm-1": [59, 67, 72, 82, 138, 138, 167, 212, 273, 338, 385], "highest_polar_longitudinal_frequency_cm-1": 459}, "measured": ["Measured: highest zone-centre phonon 477 cm⁻¹ (tetragonal distorted perovskite, powder, 300 K, Raman)."], "ground_state": {"method": "r²SCAN", "program": "dft", "energy_above_hull_meV_per_atom": 0, "magnetic_order": "antiferromagnetic"}, "notes_on_the_results": {"notes": ["In r²SCAN the gap is under 0.3 eV, so the crystal was relaxed again in PBEsol+U, with a U of 5 eV on Ag. These results are for that crystal, and the structure that is given is the one from which it began. The new cell is 0.2% larger, and its gap on the k-mesh is 0.70 eV.", "The k-mesh may be coarse for the vibrations. It wasn't refined further, since a small error in their forces would change the static permittivity by under 4%.", "The least direct gap is only 0.69 eV in PBEsol+U, whose gaps are usually too narrow, so the electronic permittivity and the figures that grow with it may be too large. In our tests r²SCAN's ε∞ was 7% above measurement in GaAs, but 29% in Cu₂O, whose band edge has d states.", "Of the 4.76 that the ions add to the mean permittivity, 1.43 comes from the vibration at 72 cm⁻¹ (kinetic energy 55% Cs, 32% Ag and 13% F), 0.67 from that at 168 cm⁻¹ (82% F and 18% Ag) and 0.62 from that at 71 cm⁻¹ (55% Cs, 34% Ag and 11% F). The polar vibrations' mean frequency, weighted by what each adds and taken over inverse squares, is 99 cm⁻¹.", "The lowest optical vibration's kinetic energy is 82% Cs and 18% F, and the highest one's 76% F and 24% Ag.", "With so narrow a gap the electronic permittivity can be far off.", "The structure's symmetry forbids piezoelectricity.", "A separate calculation in HSE06, on the structure that is given, gave a mean electronic permittivity of 3.56. HSE06 was usually the nearer to measurement in our tests on magnets, so this record's electronic permittivity and indices may be too high by more than its known error says. But with so narrow a gap HSE06's can be far off too.", "The remaining notes are on the crystal's structure and ground state.", "Without a U, the gap in r²SCAN of a compound with moments on an open d shell can be several times too narrow."]}, "run_times": {"this_property": ["PBEsol+U single point, 6 runs (20 atoms, spin-polarised): from 11 s (36 k-points) to 34 s (128 k-points) on 4 vCPUs (AMD EPYC), summing to 1.9 min.", "PBEsol+U search for the lowest filling of the orbitals, 2 runs (20 atoms, 8 k-points, spin-polarised, light settings): 10 to 15 s each on 4 vCPUs (AMD EPYC).", "PBEsol+U relaxation (20 atoms, 64 k-points, spin-polarised, 5 steps): 15 s on 16 vCPUs (AMD EPYC).", "PBEsol+U single point with band energies, 2 runs (20 atoms, 96 k-points, spin-polarised): 11 s (bands at 17 k-points) and 19 s (bands at 63 k-points) on 16 vCPUs (AMD EPYC).", "PBEsol+U single point with band energies (20 atoms, 96 k-points, bands at 7 k-points, spin-polarised): 31 s on 4 vCPUs (AMD EPYC).", "PBEsol+U DFPT Γ-point phonons, permittivity and Born charges with their ground state (20 atoms, 96 k-points, 180-point k-mesh for the density and further k-points of its own for the field's response, spin-polarised): 3.8 min on 16 vCPUs (AMD EPYC).", "Together these used 84 vCPU-minutes."]}}